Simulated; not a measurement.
{"formula": "C14H13AgF6N5P", "space_group": "P-1", "property": "spin–orbit splittings at the band edges", "method": {"name": "r²SCAN with spin–orbit coupling", "program": "dft", "known_error": "In our tests on 11 semiconductors with no atom heavier than tellurium, r²SCAN's split-off energies were typically 5% under the measured ones (in Carrier and Wei, arXiv:cond-mat/0403409), while its gaps are usually too narrow, and its spin splittings have had only one test against measurement (Sakano et al., arXiv:1205.3005)."}, "notes": ["The bands, and so the gap, were made self-consistent with spin–orbit coupling, with no atom moved.", "The crystal has an inversion, which with time reversal keeps every level twofold, so no band's spins are split.", "Coordinates of k are in the reciprocal axes of the conventional cell.", "The remaining notes are on the crystal's structure and ground state.", "r²SCAN+rVV10 puts Cu's and Ag's filled d levels too high, so such a compound's gap is typically 0.6 to 1.1 eV too narrow, and can close."], "structure": {"cell": {"a": 7.744, "b": 10.187, "c": 11.397, "alpha": 75.28, "beta": 70.71, "gamma": 80.02}, "sites": [["Ag", "2i", 0.1849, 0.4195, 0.5037], ["C", "2i", 0.0474, 0.3452, 0.0844], ["C", "2i", 0.0915, 0.2761, 0.2005], ["C", "2i", 0.1089, 0.1341, 0.2365], ["C", "2i", 0.1152, 0.3504, 0.2805], ["C", "2i", 0.1443, 0.0732, 0.3507], ["C", "2i", 0.1619, 0.1546, 0.4258], ["C", "2i", 0.1656, 0.7245, 0.2247], ["C", "2i", 0.2106, 0.8102, 0.0992], ["C", "2i", 0.3173, 0.6693, 0.5397], ["C", "2i", 0.3343, 0.4802, 0.6986], ["C", "2i", 0.3793, 0.7492, 0.5966], ["C", "2i", 0.3994, 0.5527, 0.7613], ["C", "2i", 0.4191, 0.6913, 0.7097], ["C", "2i", 0.4387, 0.4806, 0.8782], ["P", "2i", 0.3561, 0.0646, 0.7859], ["N", "2i", 0.022, 0.4763, 0.0561], ["N", "2i", 0.1303, 0.6554, 0.3254], ["N", "2i", 0.1483, 0.2916, 0.3905], ["N", "2i", 0.2926, 0.5372, 0.5908], ["N", "2i", 0.4853, 0.5435, 0.946], ["H", "2i", 0.0347, 0.2834, 0.0227], ["H", "2i", 0.0945, 0.0736, 0.1753], ["H", "2i", 0.0862, 0.8687, 0.0816], ["H", "2i", 0.106, 0.4605, 0.2546], ["H", "2i", 0.162, 0.9634, 0.3806], ["H", "2i", 0.1908, 0.1116, 0.5156], ["H", "2i", 0.2739, 0.7475, 0.0282], ["H", "2i", 0.2854, 0.7104, 0.451], ["H", "2i", 0.3088, 0.8797, 0.0905], ["H", "2i", 0.314, 0.3734, 0.7368], ["H", "2i", 0.397, 0.8552, 0.5519], ["H", "2i", 0.4255, 0.3709, 0.908], ["H", "2i", 0.4656, 0.7512, 0.7576], ["F", "2i", 0.1975, 0.9626, 0.828], ["F", "2i", 0.2318, 0.1815, 0.7139], ["F", "2i", 0.259, 0.122, 0.9151], ["F", "2i", 0.4512, 0.01, 0.6555], ["F", "2i", 0.4792, 0.9489, 0.8568], ["F", "2i", 0.4862, 0.8321, 0.2563]], "relaxed_in": "r²SCAN+rVV10", "starting_structure": "a measured one from the Crystallography Open Database"}, "values": {"r²SCAN_gap_without_the_coupling_eV": 2.09, "r²SCAN_gap_with_the_coupling_eV": 2.07, "valence_top_at": "zone-boundary point k = (0, 0, 0.5)", "conduction_bottom_at": "Γ", "valence_spin_splitting_meV": 0, "valence_spin_splitting_coefficient_α_eV_Å": 0, "conduction_spin_splitting_meV": 0, "conduction_spin_splitting_coefficient_α_eV_Å": 0}, "ground_state": {"method": "r²SCAN+rVV10", "program": "dft", "energy_above_hull_meV_per_atom": 258, "magnetic_order": "none"}, "notes_on_the_results": {"notes": ["Without the coupling, neither edge is a threefold level that lies clear of the other bands, so no split-off energy is given."]}, "run_times": {"this_property": ["r²SCAN single point, 2 runs (80 atoms): 11 s (12 k-points) and 29 s (60 k-points) on 16 vCPUs (AMD EPYC).", "r²SCAN single point with band energies, 2 runs (80 atoms, 12 k-points): 22 s (bands at 29 k-points) and 41 s (bands at 83 k-points) on 16 vCPUs (AMD EPYC).", "r²SCAN+SOC single point with band energies (80 atoms, 12 k-points, with a search for the band edges over many further k-points): 54 s on 16 vCPUs (AMD EPYC).", "Together these used 42 vCPU-minutes."]}}